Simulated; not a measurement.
{"property": "migration barrier of a dopant or an impurity", "host": "Ta", "host_structure": "bcc", "guest": "Ni", "defect": "Ni on a site of Ta, paired with a vacancy of Ta", "definition": "The highest point of the lowest path that was found on which the guest can travel without end in at least one direction, counted from the defect's lowest form (a form is a relaxed local minimum). As for diffusion in equilibrium, the path needn't pass through that form, though a guest that starts there has to get out of it first. Only paths on which the vacancy stays within 4.7 Å of the guest's site count, so the path has any way that the vacancy needs round the guest as well as their exchange. It leaves out the energy to form the vacancy.", "method": "Plane-wave PAW DFT in our DFT code, on the host's r²SCAN lattice, with the supercell fixed and all atoms free. Forms were relaxed from many starts and joined by climbing-image elastic bands, in r²SCAN at 420 eV, in 128 sites with 2×2×2 k-points. In all it took 12 relaxations and 13 bands in r²SCAN. r²SCAN's barrier is from single points on the deciding structures, at 520 eV with 4×4×4 k-points. It has no spin polarisation. There is no zero-point, thermal, spin–orbit or added dispersion term.", "known_errors": "r²SCAN missed 10 measured activation energies of solutes in Cu and Al by 0.23 eV on average (at worst 0.56 too low). No other host was checked. The search can miss a lower form or path. A second one, with other random starts and twice the effort, moved 3 of 97 barriers by over 0.1 eV. VASP, on the same structures, came within 0.02 eV of 18 r²SCAN barriers of closed-shell defects in hosts with a gap, on average, and 0.11 at worst.", "migration_barrier_eV": {"r2SCAN": 1.5}, "r2SCAN_barrier_is_for_travel": "in all three dimensions", "highest_hop_in_which_the_guest_moves": {"top_over_the_lowest_form_eV": {"r2SCAN": 1.5}, "top_over_its_own_lower_end_in_r2SCAN_as_relaxed_eV": 1.03}, "diffusion_by_thermal_vacancies": {"about": "The activation energy is the formation energy, less the binding (positive if they attract), plus the migration barrier, all in r²SCAN.", "r2SCAN_vacancy_formation_eV": 3.05, "r2SCAN_binding_of_the_lowest_pair_eV": 0.38, "r2SCAN_activation_energy_eV": 4.16}, "directions": {"about": "These are r²SCAN's as relaxed, and those by extent count from form A. Directions and planes are in the conventional cell, and stand for their equivalents, which together may span more dimensions than one path does. All but the lowest had a lighter search, and so are upper bounds.", "r2SCAN_barriers_by_extent_of_travel_eV": {"in all three dimensions": 1.52}}, "path": {"about": "Structures and energies here are r²SCAN's as relaxed, before the final single points, and energies count from form A. A letter stands for all of a form's copies by symmetry, and a hop may be taken either way. Up to five of the lowest forms are listed, with those on the path. Other atoms than those named may lie well off their sites.", "forms": {"A": {"r2SCAN_energy_eV": 0.0, "is": "Ni on a site of Ta, with a site of Ta empty 3.3 Å from its own. Nearest to the guest are 8 Ta at 2.78 to 2.80 Å and 5 Ta at 3.26 to 3.29 Å."}, "B": {"r2SCAN_energy_eV": 0.47, "is": "Ni on a site of Ta, with a site of Ta empty 4.7 Å from its own. Nearest to the guest are 8 Ta at 2.80 to 2.89 Å and 6 Ta at 3.30 to 3.32 Å."}, "C": {"r2SCAN_energy_eV": 0.49, "is": "Ni on a site of Ta, with a site of Ta empty 2.9 Å from its own. Nearest to the guest are 7 Ta at 2.71 to 2.85 Å and 6 Ta at 3.26 to 3.29 Å."}}, "hops": [{"hop": 1, "between": ["C", "A"], "largest_moves": "Ta by 2.5 Å", "r2SCAN_energies_along_it_eV": [0.49, 0.63, 0.88, 1.0, 0.79, 0.27, 0.0]}, {"hop": 2, "between": ["C", "C"], "largest_moves": "Ni by 3.1 Å", "r2SCAN_energies_along_it_eV": [0.49, 0.83, 1.3, 1.52, 1.51, 1.3, 0.72, 0.49], "is_the_highest": true}], "a_sequence_of_hops_that_repeats": [1, 2, 1], "at_the_highest_saddle": "Nearest to the guest are 6 Ta at 2.71 Å."}, "r2SCAN_as_relaxed_by_sites_in_the_supercell_eV": {"128": 1.52}, "structures": {"about": "The cells are the host's r²SCAN ones. The atoms are those within 4.5 Å of the guest, in Å from it, as r²SCAN relaxed them. The saddle needn't lie beside the lowest form.", "space_group": "Im-3m (229)", "conventional_cell_ang": [[3.305, 0.0, 0.0], [0.0, 3.305, 0.0], [0.0, 0.0, 3.305]], "supercell_ang": [[0.0, 13.219, 0.0], [13.219, 0.0, 0.0], [0.0, 0.0, -13.219]], "lowest_form": ["Ni 0.00 0.00 0.00", "Ta -1.56 -1.63 1.63", "Ta -1.56 1.63 1.63", "Ta -1.56 1.63 -1.63", "Ta -1.56 -1.63 -1.63", "Ta 1.76 1.54 1.54", "Ta 1.76 -1.54 1.54", "Ta 1.76 -1.54 -1.54", "Ta 1.76 1.54 -1.54", "Ta -3.26 0.00 0.00", "Ta 0.07 0.00 3.29", "Ta 0.07 -3.29 0.00", "Ta 0.07 3.29 0.00", "Ta 0.07 0.00 -3.29"], "highest_saddle": ["Ni 0.00 0.00 0.00", "Ta -2.49 0.75 -0.75", "Ta 0.75 0.75 2.49", "Ta 2.49 -0.75 0.75", "Ta 0.75 -2.49 -0.75", "Ta -0.75 -0.75 -2.49", "Ta -0.75 2.49 0.75", "Ta 0.71 -2.36 2.36", "Ta -2.36 -2.36 -0.72", "Ta 2.36 -0.71 -2.36", "Ta 2.36 2.36 0.71", "Ta -0.71 2.36 -2.36", "Ta -2.36 0.72 2.36", "Ta -2.41 -2.41 2.41", "Ta 2.41 2.41 -2.41", "Ta -0.83 -4.22 0.83", "Ta -0.83 -0.83 4.22", "Ta -4.22 -0.83 0.83", "Ta 4.22 0.83 -0.83", "Ta 0.83 0.83 -4.22", "Ta 0.83 4.22 -0.83"]}, "warnings_in_any_run_including_those_set_aside": {"cutoff_below_recommended": "The cutoff of 420 eV is below the recommended 500 eV."}, "run_times": ["a stretch of the search, which is many r²SCAN relaxations and elastic bands, in our DFT code, 2 runs (127 atoms): 6,064 to 6,718 s each on 32 vCPUs (AMD EPYC).", "r²SCAN single point, at the higher cutoff and on the finer mesh, in our DFT code, 2 runs (127 atoms): 542 to 571 s each on 16 vCPUs (AMD EPYC).", "r²SCAN relaxation and single point of a cell without the pair, in our DFT code, 3 runs (127 to 128 atoms): 562 to 767 s each on 16 vCPUs (AMD EPYC)."]}